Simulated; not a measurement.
{"formula": "Cs2MgTiTe4", "space_group": "Fddd", "property": "electric field gradients and quadrupole couplings", "method": {"name": "r²SCAN+rVV10", "program": "dft", "known_error": "In our tests on 74 crystals, 83 quadrupole couplings of various elements lay typically 10% from the measured ones, and within 25% four times in five, though small ones can be far off."}, "notes": ["The gradients are for atoms at rest. Vzz is the tensor's principal value of largest size. A coupling is the size of eQVzz/h, for the isotope's tabulated quadrupole moment Q (Stone, IAEA, INDC(NDS)-0833, 2021).", "Spin–orbit coupling is left out, which can move the gradients at and beside Te. In our tests it moved some heavy elements' by next to nothing, and Bi's in Bi₂Se₃ by over half.", "The remaining notes are on the crystal's structure and ground state.", "The gap in r²SCAN+rVV10 is typically 20 to 30% too narrow, by our tests."], "values": {"sites": {"Cs": {"Vzz_1e21_V_per_m2": 4.73, "asymmetry": 0.66, "isotope": "133Cs", "quadrupole_coupling_size_MHz": 0.392, "highest_NQR_line_MHz": 0.08}, "Mg": {"Vzz_1e21_V_per_m2": -0.9, "asymmetry": 0.22, "isotope": "25Mg", "quadrupole_coupling_size_MHz": 4.35, "highest_NQR_line_MHz": 1.29}, "Ti": {"Vzz_1e21_V_per_m2": 0.21, "asymmetry": 0.43, "Vzz_axis": "along b", "isotope": "49Ti", "quadrupole_coupling_size_MHz": 1.24, "highest_NQR_line_MHz": 0.261}, "Te": {"Vzz_1e21_V_per_m2": 6.22, "asymmetry": 0.51}}}, "structure": {"origin_choice": 2, "cell": {"a": 6.569, "b": 14.897, "c": 26.954}, "sites": [["Cs", "16g", 0.125, 0.125, 0.3037], ["Mg", "8a", 0.125, 0.125, 0.125], ["Ti", "8b", 0.125, 0.125, 0.625], ["Te", "32h", 0.1066, 0.2739, 0.8192]], "relaxed_in": "r²SCAN+rVV10", "starting_structure": "a calculated one from the Alexandria database"}, "ground_state": {"method": "r²SCAN+rVV10", "program": "dft", "energy_above_hull_meV_per_atom": 20, "magnetic_order": "none"}, "run_times": {"this_property": ["r²SCAN+rVV10 single point with electric field gradients (16 atoms, 81 k-points): 18 s on 16 vCPUs (Intel Xeon)."]}}